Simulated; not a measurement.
{"formula": "LaCuS2", "space_group": "P2_1/c", "property": "point defect", "of": {"defect": "interstitial La"}, "method": {"name": "HSE06 supercell at one k-point, with the atoms held where r²SCAN left them after a search in PBEsol, and corrected for its size", "program": "VASP 6.6.1, with our DFT code for the band gap and the permittivities, and pydefect 0.10.1 for the correction", "known_error": "This sort of defect wasn't checked systematically, but donors' levels deeper than 0.1 eV were 0.3 eV from measured ones on average, and anion vacancies' 0.5 eV."}, "notes": ["Charges from +3 to −3 were calculated, in a supercell of 48 atoms whose images lie 9.9 Å apart. There, at one mean-value k-point, away from Γ, VASP relaxed 25 defect structures with PBEsol, and then, with r²SCAN, the best at each charge that the defect held. A relaxation stops, often at its first step in the second functional, once it is predicted to gain under 4 meV more in the first or 8 meV in the second, and that gain is counted. One that runs out of steps may have up to 50 meV left. The size correction (after Kumagai and Oba) uses a static permittivity of 16.2 to 20.0 by axis.", "VASP then ran HSE06 on six of the defect's structures and on the perfect cell, with the atoms held. Those are the states that were stable in r²SCAN or might become so, and the hybrid hasn't tested any other charge. The valence-band top is the perfect cell's highest level, moved by r²SCAN's step from its k-point to the true top, and the gap of 2.2 eV is HSE06's by our DFT code.", "The remaining notes are on the crystal's structure and ground state.", "A real form can lie above another if it is made at high pressure or temperature. DFT can also misrank two forms, as r²SCAN puts rutile above anatase, and hcp Co above bcc.", "r²SCAN puts Cu's and Ag's filled d levels too high, so such a compound's gap is typically 0.6 to 1.1 eV too narrow, and can close."], "caution": "Some of these results are doubtful; see the notes after them.", "structure": {"cell": {"a": 6.618, "b": 7.311, "c": 6.929, "beta": 98.05}, "sites": [["La", "4e", 0.1898, 0.0534, 0.301], ["Cu", "4e", 0.4258, 0.6608, 0.4496], ["S", "4e", 0.092, 0.7261, 0.4984], ["S", "4e", 0.4156, 0.1173, 0.725]], "relaxed_in": "r²SCAN", "starting_structure": "a measured one from the Crystallography Open Database"}, "values": {"host_band_gap_eV": 2.19, "stable_charges": null, "transition_levels": [{"charges": "+3/+2", "above_valence_band_eV": 1.39, "below_conduction_band_eV": 0.8}, {"charges": "+2/+1", "above_valence_band_eV": null, "below_conduction_band_eV": null}, {"charges": "+1/0", "above_valence_band_eV": null, "below_conduction_band_eV": null}]}, "ground_state": {"method": "r²SCAN", "program": "our DFT code", "energy_above_hull_meV_per_atom": 12, "magnetic_order": "none"}, "notes_on_the_results": {"notes": ["The study in r²SCAN has these doubts. The closed shell at a charge of +1 came out unstable beside a stable open one, from whose structure it wasn't started. So a lower form or spin of it may have been missed, and its energy and levels aren't settled. The hybrid ran only on its structures, so a level beside a charge of +1 isn't settled here either.", "As the Fermi level rises through the gap, the defect's charge seems to go from +3 to +2, then +1, then 0. (+3/+2) lies 1.39 eV above the valence-band top and 0.80 eV below the conduction-band bottom. (+2/+1) isn't settled, and came out 1.90 eV above the valence-band top and 0.30 eV below the conduction-band bottom. (+1/0) isn't settled, and came out 2.12 eV above the valence-band top and 0.07 eV below the conduction-band bottom. No negative state was found to be stable in the gap (though −1 misses by under 0.01 eV).", "Counting from the valence-band top, the study from r²SCAN's energies, in the same gap, has (+3/+2) at 1.42 eV; (+2/0) at 1.89 eV; (0/−1) at 2.04 eV. Not all of that study's levels are settled.", "At a charge of +3, it has 5 S at 2.63 to 3.03 Å, and one Cu atom has moved 2.8 Å away from it. At a charge of +2, with one unpaired electron and 68% of the atoms' spin on three La, it has 5 S at 2.69 to 3.04 Å, and one Cu atom has moved 3.3 Å away from it. At a charge of +1, it has 5 S at 2.70 to 3.07 Å, and one Cu atom has moved 3.3 Å away from it. At a charge of 0, with one unpaired electron and 31% of the atoms' spin on one La, it has 5 S at 2.68 to 3.02 Å and 2 Cu at 2.86 to 3.04 Å, and one Cu atom has moved 2.5 Å away from it.", "At a charge of +3 at least one starting structure didn't settle, or rearranged the whole cell, and is left out. Where La has a partly filled d or f shell, its levels are less sure, since its structures and spins are r²SCAN's, and a hybrid too can misplace such a shell. Much of the conduction-band bottom lies on La, whose 4f levels r²SCAN misplaces, so the defect's levels are less sure than usual.", "Each charge's spin was chosen in PBEsol, at a k-point that splits degenerate levels, so a higher one may be the true one. Only its likeliest places were calculated, so a lower one may have been missed. At a charge of +3, +2, +1 and 0 it has pushed one Cu so far that it may have taken that atom's site, and left that atom as the interstitial. The two may then cost less apart. Only the nearest neighbours are listed, so longer bonds may be left out.", "The remaining notes are on the crystal's structure and ground state.", "The crystal lies 12 meV per atom above another structure of this formula, one from our own calculations in space group Pnma."]}, "run_times": {"this_property": ["Our DFT code, r²SCAN single point (16 atoms, 36 k-points): 17 s on 4 vCPUs (AMD EPYC).", "Our DFT code, HSE06 single point (16 atoms, 36 k-points): 2.6 min on 16 vCPUs (AMD EPYC).", "Our DFT code, r²SCAN single point with band energies (16 atoms, 60 k-points, bands at 4 k-points): 18 s on 4 vCPUs (AMD EPYC).", "Our DFT code, r²SCAN DFPT Γ-point phonons, permittivity and Born charges with their ground state (16 atoms, 48 k-points, 5×5×5 k-mesh for the density and further k-points of its own for the field's response): 2.1 min on 16 vCPUs (AMD EPYC).", "pydefect, finite-size charge corrections, 35 runs: 2 to 3 s each on 4 vCPUs, summing to 78 s.", "Its runs, timed or not, include those on the perfect crystal, and the semilocal search for the defect's structures."]}}